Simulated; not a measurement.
{"formula": "YFeO3", "space_group": "Pnma", "property": "surface energy and band edges", "of": {"face": "(1 0 0)", "termination": "2 O, with Y at 0.71 Å beneath it as cut"}, "method": {"name": "r²SCAN+U (U = 2.5 eV on Fe) on a slab, with HSE06 for the band edges that are marked so", "program": "dft", "known_error": "Magnets with a gap are untested, and on ten faces of other crystals ionisation energies were on average 0.8 eV too low in r²SCAN and 0.4 eV off in HSE06, and up to 1.7 and 1.1 too low. No slab in those tests had a U."}, "notes": ["The slab was started in the crystal's magnetic order, and no other was tried at the face.", "The band edges are the crystal's own, and leave out the face's states in the gap.", "The moments are sizes, for each element's outermost atoms, however deep those lie. Each is within a sphere whose radius is about 0.4 of its atom's shortest bond, so a change in that bond at the face changes the value by that alone.", "The cut breaks 14.9 Y–O (2.29 to 2.49 Å) and 9.9 Fe–O (2.03 Å) bonds per nm², for the two new faces together.", "With a U, the d or f electrons at a face may have several states, and no other was sought.", "The slab is bare and stoichiometric. A learned potential (PET-OMat) chose its cut and starting positions, from which r²SCAN+U relaxed it, with its middle held. A reconstruction may have been missed.", "The remaining notes are on the crystal's structure and ground state.", "In our tests on oxides, the gap in r²SCAN with a U missed measured ones by 0.5 eV on average, and was about as often too wide as too narrow.", "r²SCAN+U can choose the wrong magnetic order, or give one to a crystal that really has none."], "values": {"surface_energy_J_per_m2": 1.37, "ionisation_energy_eV": 6.25, "electron_affinity_eV": 3.56, "ionisation_energy_hse06_eV": 6.88, "electron_affinity_hse06_eV": 3.23, "gap_at_face_eV": 2.45, "filled_surface_states_above_valence_top_eV": 0.24, "tensile_surface_stress_averaged_over_directions_N_per_m": 0.9, "outer_atoms_move_out_from_slab_middle_A": {"O": -0.25}, "moment_within_spheres_of_topmost_atoms_μB": {"Fe": 3.77}, "their_moment_within_spheres_in_the_crystal_μB": {"Fe": 3.94}}, "structure": {"cell": {"a": 5.602, "b": 7.628, "c": 5.286}, "sites": [["Y", "4c", 0.0687, 0.25, 0.4811], ["Fe", "4a", 0, 0, 0], ["O", "4c", 0.459, 0.25, 0.6128], ["O", "8d", 0.1958, 0.558, 0.6929]], "relaxed_in": "r²SCAN+U (U = 2.5 eV on Fe)", "starting_structure": "a measured one from the Crystallography Open Database", "slab": {"atoms": 60, "thickness_A": 16.8, "surface_cell": {"a": 5.29, "b": 7.63, "gamma": 90.0}}}, "ground_state": {"method": "r²SCAN+U", "program": "dft", "energy_above_hull_meV_per_atom": 0, "magnetic_order": "antiferromagnetic"}, "run_times": {"this_property": ["The learned potential PET-OMat, first guess at the structure, which DFT may not use (20 atoms): 9 s on 4 vCPUs (Intel Xeon).", "The learned potential PET-OMat, screening and relaxations of candidate slabs, 4 runs: from 1.8 min (at most 96 atoms, 1 face) to 4.2 min (at most 200 atoms, 3 faces) on 16 vCPUs, summing to 13 min.", "r²SCAN+U relaxation in a fixed cell (80 atoms, 6 k-points, spin-polarised, cell with vacuum, 5 steps): 77 s on 16 vCPUs (AMD EPYC).", "r²SCAN+U single point, 4 runs (spin-polarised): from 25 s (20 atoms, 60 k-points) to 3.8 min (80 atoms, 6 k-points, cell with vacuum) on 4 vCPUs (Intel Xeon), summing to 5.4 min.", "r²SCAN+U relaxation in a fixed cell, 7 runs (spin-polarised, cell with vacuum): from 35 s (40 atoms, 9 k-points, 5 steps) to 1.8 min (120 atoms, 6 k-points, 6 steps) on 16 vCPUs (AMD EPYC), summing to 7.6 min.", "r²SCAN+U single point, 11 runs (spin-polarised, cell with vacuum): from 16 s (40 atoms, 6 k-points) to 84 s (120 atoms, 6 k-points) on 16 vCPUs (AMD EPYC), summing to 6.8 min.", "r²SCAN+U single point with band energies, 4 runs (spin-polarised, cell with vacuum): from 1.7 min (60 atoms, 12 k-points, bands at 22 k-points) to 3.5 min (120 atoms, 6 k-points, bands at 17 k-points) on 16 vCPUs (AMD EPYC), summing to 9.6 min.", "r²SCAN+U single point with band energies (20 atoms, 32 k-points, bands at 1 k-point, spin-polarised): 20 s on 4 vCPUs (AMD EPYC).", "HSE06 single point with band energies (20 atoms, 32 k-points, bands at 1 k-point, spin-polarised): 59 s on 16 vCPUs (Intel Xeon 6975P-C).", "HSE06 single point, 4 runs (spin-polarised, cell with vacuum): from 1.9 min (40 atoms, 6 k-points) to 5.3 min (80 atoms, 4 k-points) on 16 vCPUs (AMD EPYC), summing to 11 min.", "Together these used 14 vCPU-hours.", "These runs were for 4 cuts of its faces together."]}}